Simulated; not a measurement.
{"formula": "La2MnIr4Ge3", "space_group": "P-4m2", "property": "magnetic moments under pressure", "method": {"name": "r²SCAN, from cells of slightly less and more volume with the shape and atoms relaxed, at 0 K", "program": "dft", "known_error": "In our tests of r²SCAN on three strongly magnetic metals, the net moment's fall with pressure was within 12% of the measured one in two of them, but three times too small in YFe₂, and in 29 crystals whose d ln m/d ln V was 1 or more, another meta-GGA found no magnetic order in half, and typically differed by a factor of two in the rest."}, "notes": ["The values leave out spin–orbit coupling.", "The remaining notes are on the crystal's structure and ground state.", "r²SCAN can give a metal moments that are too large, or that the real one lacks, and can choose the wrong order."], "values": {"log_moment_slope_with_log_volume": 0.66, "hydrostatic_bulk_modulus_GPa": 154}, "structure": {"cell": {"a": 4.231, "c": 10.432}, "sites": [["La", "2g", 0, 0.5, 0.2502], ["Mn", "1a", 0, 0, 0], ["Ir", "1c", 0.5, 0.5, 0.5], ["Ir", "1d", 0, 0, 0.5], ["Ir", "2g", 0, 0.5, 0.8675], ["Ge", "1b", 0.5, 0.5, 0], ["Ge", "2g", 0, 0.5, 0.6279]], "relaxed_in": "r²SCAN", "starting_structure": "a calculated one from the Alexandria database"}, "ground_state": {"method": "r²SCAN", "program": "dft", "energy_above_hull_meV_per_atom": 0, "magnetic_order": "antiferromagnetic"}, "notes_on_the_results": {"notes": ["With 2% less and more volume (steps of 0.02 in ln V), and the shape and atoms relaxed, in the same magnetic order, the pressure changes by +3.22 and −2.93 GPa, which is a bulk modulus of 154 GPa. Each 1% of volume changes a by 0.33% and c by 0.34%.", "The integral of the spin density's size, which is 0.49 μB per atom, changes by −1.36% when squeezed and by +1.30% when stretched, so d ln m/d ln V is 0.66."]}, "run_times": {"this_property": ["r²SCAN relaxation in a fixed cell, 5 runs (20 atoms, 243 k-points, spin-polarised): from 48 s (2 steps) to 2.0 min (4 steps) on 16 vCPUs, summing to 7.0 min."]}}